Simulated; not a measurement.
{"formula": "Ba4PtAg3", "space_group": "Pmm2", "property": "orbital make-up of the electronic states", "method": {"name": "r²SCAN, with Löwdin's projections of the states", "program": "our DFT code", "known_error": "In our tests on 61 crystals, our DFT code and VASP agreed within 0.05 eV on a centre and 1 point on a share nine times in ten, but another choice of orbitals often changes a share by 10 to 60% of itself, and typically moves a centre by 0.1 eV, or by 0.3 for an early metal's d and 0.7 for a metal's p."}, "notes": ["Our DFT code projects the states on free atoms' orbitals, made orthogonal by Löwdin's method, and our own script averages over energy, so counts and shares are approximate.", "A shell's centre is the mean energy of the middle 80% of its filled states, over all its element's atoms, and its marks are the means around their 10% and 90% points. Its count includes its share of the bonds, so a formally empty shell has one too.", "Energies are from the Fermi level, and states are counted down to −12 eV, or −17 for Ba 5p. A shell may have gaps between its marks, so its centre is a mean and needn't be a level. Weight in a distant band can pull a mark far out, and the centre too.", "Densities of states are of both spins, and are converged to about 5%, except beside narrow peaks and in dips. Those at the Fermi level are averaged over about 0.1 eV, so beside a steep edge they take in its tail.", "The rest of the states lies in shells that aren't named, such as most elements' outer s, or in no orbital, as between the atoms. Most metals' empty p shells aren't projected on, so their neighbours' counts and shares take in part of that weight.", "The empty d shell of Ba is projected on for the shares, and not for the counts.", "The d shell of Ba is wide enough to take in part of the neighbours' states, so its weight at the Fermi level can be too high.", "These states are calculated without spin–orbit coupling, which would split Ba 5p and Pt 5d."], "structure": {"cell": {"a": 4.581, "b": 4.875, "c": 12.309}, "sites": [["Ba", "1a", 0, 0, 0], ["Ba", "1b", 0, 0.5, 0.295], ["Ba", "1c", 0.5, 0, 0.5364], ["Ba", "1d", 0.5, 0.5, 0.7931], ["Pt", "1a", 0, 0, 0.7324], ["Ag", "1b", 0, 0.5, 0.5941], ["Ag", "1c", 0.5, 0, 0.2175], ["Ag", "1d", 0.5, 0.5, 0.0863]], "relaxed_in": "r²SCAN", "starting_structure": "a calculated one from the Alexandria database"}, "values": {"filled_shells": {"Ba 5p": {"electrons_per_atom": 6.0, "centre_eV": -14.33, "lower_mark_eV": -14.6, "upper_mark_eV": -14.0}, "Pt 5d": {"electrons_per_atom": 9.5, "centre_eV": -2.56, "lower_mark_eV": -3.2, "upper_mark_eV": -2.1}, "Ag 4d": {"electrons_per_atom": 9.9, "centre_eV": -5.03, "lower_mark_eV": -5.5, "upper_mark_eV": -4.6}}, "states_at_the_fermi_level_per_eV_per_atom": 0.7, "mean_states_per_eV_per_atom_in_ranges_from_the_fermi_level": {"−1.5 to 0 eV": 0.34, "−0.3 to 0 eV": 0.64, "0 to 0.3 eV": 0.76, "0 to 1.5 eV": 1.06}, "shares_at_the_fermi_level_percent": {"Ba 5d": 63, "Pt 5d": 2, "Ag 4d": 1, "the rest": 33}, "states_at_the_fermi_level_per_eV_per_atom_of_its_element": {"Ba 5d": 0.89, "Pt 5d": 0.14, "Ag 4d": 0.026}}, "ground_state": {"method": "r²SCAN", "program": "our DFT code", "energy_above_hull_meV_per_atom": 34, "magnetic_order": "none"}, "notes_on_the_results": {"notes": ["Within 1.5 eV of the Fermi level the density of states, per eV and atom and averaged over about 0.1 eV, is highest (1.55) at +1.15 eV. Within 1.5 eV of the Fermi level it is lowest (0.054) at −1.10 eV."]}, "run_times": {"this_property": ["Our DFT code, r²SCAN single point with density of states, 2 runs (8 atoms, 168 k-points, 1,176-point k-mesh for the density of states): 51 to 59 s each on 16 vCPUs (AMD EPYC).", "Of these, the runs added for the analysis of the shells (methods run: r²SCAN) used 14 vCPU-minutes.", "Of these, the runs added for the analysis of the Fermi level (methods run: r²SCAN) used 16 vCPU-minutes.", "A calculation may also rest on runs that weren't added for it."]}}